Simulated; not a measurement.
{"formula": "C16H12BrNO", "space_group": "P-1", "property": "orbital make-up of the electronic states", "method": {"name": "r²SCAN+rVV10, with Löwdin's projections of the states", "program": "our DFT code", "known_error": "In our tests on 61 crystals, our DFT code and VASP agreed within 0.05 eV on a centre and 1 point on a share nine times in ten, but another choice of orbitals often changes a share by 10 to 60% of itself, and typically moves a centre by 0.1 eV, or by 0.3 for an early metal's d and 0.7 for a metal's p."}, "notes": ["Our DFT code projects the states on free atoms' orbitals, made orthogonal by Löwdin's method, and our own script averages over energy, so counts and shares are approximate.", "A shell's centre is the mean energy of the middle 80% of its filled states, over all its element's atoms, and its marks are the means around their 10% and 90% points. Its count includes its share of the bonds, so a formally empty shell has one too.", "Energies are from the valence-band top, and states are counted down to −12 eV. A shell may have gaps between its marks, so its centre is a mean and needn't be a level. Weight in a distant band can pull a mark far out, and the centre too.", "The shares of the highest filled and the lowest empty state are means over any states that are degenerate with them. Those within 0.3 eV can differ, since a flatter band nearby can outweigh that state.", "The rest of the states lies in shells that aren't named, such as most elements' outer s, or in no orbital, as between the atoms.", "These states are calculated without spin–orbit coupling, which would split Br 4p.", "The remaining notes are on the crystal's structure and ground state.", "In a crystal of molecules, the gap in r²SCAN+rVV10 was typically 35 to 45% narrower than by G₀W₀ in our tests."], "caution": "Some of these results are doubtful; see the notes after them.", "structure": {"cell": {"a": 4.43, "b": 9.414, "c": 14.883, "alpha": 88.54, "beta": 84.26, "gamma": 87.63}, "sites": [["C", "2i", 0.0031, 0.2543, 0.0489], ["C", "2i", 0.066, 0.7539, 0.7891], ["C", "2i", 0.0857, 0.7803, 0.4008], ["C", "2i", 0.0923, 0.9582, 0.6744], ["C", "2i", 0.1305, 0.8061, 0.8718], ["C", "2i", 0.1315, 0.3573, 0.2115], ["C", "2i", 0.1334, 0.9627, 0.28], ["C", "2i", 0.1575, 0.1338, 0.5521], ["C", "2i", 0.1739, 0.649, 0.4381], ["C", "2i", 0.198, 0.3661, 0.0488], ["C", "2i", 0.212, 0.8137, 0.7018], ["C", "2i", 0.2273, 0.8286, 0.3168], ["C", "2i", 0.2612, 0.4174, 0.1313], ["C", "2i", 0.3994, 0.5647, 0.3932], ["C", "2i", 0.4568, 0.3875, 0.6898], ["C", "2i", 0.4594, 0.7417, 0.2726], ["H", "2i", 0.0591, 0.6161, 0.5025], ["H", "2i", 0.182, 0.3983, 0.2756], ["H", "2i", 0.184, 0.7417, 0.6468], ["H", "2i", 0.2432, 0.0021, 0.2165], ["H", "2i", 0.2856, 0.8917, 0.8742], ["H", "2i", 0.2961, 0.412, 0.9858], ["H", "2i", 0.2763, 0.4525, 0.7247], ["H", "2i", 0.407, 0.9449, 0.5629], ["H", "2i", 0.4115, 0.505, 0.1335], ["H", "2i", 0.4578, 0.8196, 0.7044], ["H", "2i", 0.4262, 0.2219, 0.7912], ["H", "2i", 0.4645, 0.4621, 0.4218], ["O", "2i", 0.2961, 0.1687, 0.4784], ["N", "2i", 0.2304, 0.0078, 0.594], ["Br", "2i", 0.0894, 0.8148, 0.0637]], "relaxed_in": "r²SCAN+rVV10", "starting_structure": "a measured one from the Crystallography Open Database"}, "values": {"filled_shells": {"C 2p": {"electrons_per_atom": 2.8, "centre_eV": -5.18, "lower_mark_eV": -9.7, "upper_mark_eV": -1.4}, "H 1s": {"electrons_per_atom": 0.7, "centre_eV": -6.16, "lower_mark_eV": -10.0, "upper_mark_eV": -3.5}, "O 2p": {"electrons_per_atom": 4.7, "centre_eV": -3.38, "lower_mark_eV": -6.9, "upper_mark_eV": -0.9}, "N 2p": {"electrons_per_atom": 3.7, "centre_eV": -6.38, "lower_mark_eV": -11.2, "upper_mark_eV": -1.4}, "Br 4p": {"electrons_per_atom": 5.0, "centre_eV": -2.84, "lower_mark_eV": -5.9, "upper_mark_eV": -1.3}}, "shares_within_0.3_eV_of_the_valence_band_top_percent": {"C 2p": 72, "O 2p": 15, "N 2p": 9, "H 1s": 2, "Br 4p": 1, "the rest": 1}, "shares_within_0.3_eV_of_the_conduction_band_bottom_percent": {"C 2p": 79, "O 2p": 7, "N 2p": 6, "H 1s": 1, "the rest": 6}, "shares_of_the_highest_filled_state_percent": {"C 2p": 73, "O 2p": 12, "N 2p": 11, "H 1s": 1, "Br 4p": 1, "the rest": 1}, "shares_of_the_lowest_empty_state_percent": {"C 2p": 78, "O 2p": 9, "N 2p": 5, "H 1s": 1, "the rest": 7}}, "ground_state": {"method": "r²SCAN+rVV10", "program": "our DFT code", "energy_above_hull_meV_per_atom": 201, "magnetic_order": "none"}, "notes_on_the_results": {"notes": ["What a shell has below the lowest energy that is counted, as in the 2s bands of N, O and F, is left out, so its count can be short. That limit may run through a band here, so the marks and centres of H 1s and N 2p may depend on it."]}, "run_times": {"this_property": ["Our DFT code, r²SCAN+rVV10 single point with density of states (62 atoms, 54 k-points, 312-point k-mesh for the density of states): 3.0 min on 16 vCPUs (Intel Xeon)."]}}